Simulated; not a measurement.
{"title": "Selective deposition: Ru(tmm)(CO)₃ [tricarbonyl(trimethylenemethane)ruthenium] on a layer of the inhibitor BuPO₃H₂ [butylphosphonic acid] on bare C54-TiSi₂(001)", "layer": {"each_molecule_binds_by": "BuPO₃H₂ → PC₄H₁₀O₃* + H*", "molecules_in_the_full_cell": 6, "molecules_per_nm2": 3.8, "note": "The layer is taken as given here, whether or not it would form and last at a process's temperature. Its groups differ in their H atoms, and by their shortest bonds the cell has 4 PC₄H₁₀O₃, 1 PC₄H₁₁O₃ and 1 PC₄H₉O₃."}, "notation": "A star marks what is bound to the surface, and an inhibitor's group is written as its formula in square brackets.", "series": [{"series": "Selective deposition: Ru(tmm)(CO)₃ [tricarbonyl(trimethylenemethane)ruthenium] on a layer of BuPO₃H₂ [butylphosphonic acid] on each surface", "what_changes": "the surface"}, {"series": "Selective deposition: each precursor on a layer of BuPO₃H₂ [butylphosphonic acid] on bare C54-TiSi₂(001)", "what_changes": "the precursor"}, {"series": "Selective deposition: Ru(tmm)(CO)₃ [tricarbonyl(trimethylenemethane)ruthenium] on a layer of each inhibitor on bare C54-TiSi₂(001)", "what_changes": "the inhibitor"}], "method": {"slab": "The slab was cut from the bulk crystal, with 4 atomic layers. The lowest 2 are held at the bulk's places. Learned potentials proposed the layer's packing. For this record DFT relaxed all but the 48 held atoms of the slab's 210 (Ti₃₂Si₆₄P₆C₂₄H₆₆O₁₈), in a periodic cell of 12.55 by 12.62 Å at 98° (1.57 nm²) that is 30 Å high. Those atoms and that height are the full layer's.", "dft": "Plane-wave PAW DFT, with a cutoff of 540 eV (around which the plane waves fade out), a 2×2 mesh of k-points shifted from Γ by 0.5 and 0.5 of a step, Gaussian smearing of 0.2 eV and a dipole correction. Each gas is one molecule in a box, at the same cutoff. Structures were converged on r²SCAN+rVV10's own forces, to 0.05 eV/Å, or at worst 0.1, unless a doubt says otherwise, by our optimiser, in which a learned potential only chooses the next point. Each energy is then a single point with a search for lower electronic states, magnetic ones included. The values in optB88-vdW and rev-vdW-DF2 are such single points on r²SCAN+rVV10's structures, and not those methods' own minima or saddles.", "search": "The structures were proposed by the potential PET-MAD (PET-MAD-S 1.6, learned from r²SCAN without spin), with D3(BJ) added. For binding, the whole precursor was dropped on the layer from up to 26 starts, and the lowest were briefly annealed with the layer. A reaction's own start counts as bound too, unless the potential's way in to it has a hump that would hinder it. A lower start behind such a hump is noted, or listed as a reaction if it binds by over 1.8 eV. Each search's energies count from the lowest, in DFT, of a few forms of the layer alone, among them any lower one that it had itself made. These reactions were searched, unless a note says otherwise: the sort that is fastest on the clean face and up to two others, at the roomiest places that the layer leaves, and the likeliest of a few sorts of attack on the inhibitor. For each, the precursor was lowered into the layer from up to 26 starts, held with its bonds half made, and annealed. The lowest structures were climbed to saddles, or scanned along those bonds. Where the top was low, the precursor was also drawn back out by stages, to look for a higher point on its way in. DFT then converged the best path's top and its products, but didn't follow the path between them. A saddle has a negative curvature in DFT along the reacting bonds, and may have soft unstable motions besides. Where none was reached, the top is a structure that springs held, without the springs' energy, which can lie above or below the true saddle. Where the way in has a top too, the values are for the one whose free energy at 500 K is estimated to be higher, and each rate takes whichever is higher by its own method and temperature. A second learned potential also annealed some of the best structures, and its structure is used where DFT found that clearly lower. A lower pose or path, or another reaction altogether, may exist.", "states": "All of these are r²SCAN+rVV10's, unless a key names another method. An atom's number is its place in the cell, and a bonded neighbour is any atom within about 1.3 times the sum of the covalent radii, which at a saddle can be a mere contact. Energies count from the surface before the step, with any arriving gas far away. Atoms' moments are Hirshfeld's. The dipole is the whole cell's, and is positive where its positive end is on top. The room above a site is the mean distance to the inhibitors' nearest heavy atom from points 1.5, 3 and 4.5 Å above it, each counted up to 6 Å. Positions are those of the precursor and the atoms that hold it, with the vacuum along +z.", "rates": "Rates are by transition-state theory, from each named method's energies on r²SCAN+rVV10's structures, with a value for each temperature. The spread is the range of the methods' logarithms. rev-vdW-DF2 and optB88-vdW are close kin, so their agreement shows little. Gases are ideal, with their translation, rigid rotation, symmetry number and spin. Estimated vibrations come from a rule of ours, which turns a gas's rigid motions into soft vibrations and is fitted to calculated ones, so their prefactors are only typical ones. On 919 calculated states, most of them outside that fit, it misses the free energy's thermal part by 12% on average (about 13-fold in a rate at 280 °C), and by far more with bulky ligands, so it's shifted to match a like calculated state where there is one. For a bulky precursor that is bonded or reacting on an insulator's layer, that shift instead comes from fits of ours to how tightly its structure is held, made on about 4,000 calculated states. With each face left out in turn, they miss those states' thermal part by 5% on average (about threefold in a rate at 250 °C). They're less sure in the most crowded states, and at a top that is no saddle. On a conductor's layer the same fits are used, and are less sure, since they were made on insulators. They're corrected there by half of their mean miss on the clean face, for that precursor or else for others. Every site is taken to cover 0.2 nm², to match the calculated one, to ignore its neighbours and to trap each molecule that strikes it while it's empty. Desorption follows from that by detailed balance. “At once” marks a constant over kT/h, about 10¹³ s⁻¹, where this theory fails and no spread is given. A reaction's rate is how fast an unreacted site is converted for good, if that were its only reaction. A product can fall back until its by-product leaves, or until a further step uses it up, which is assumed to take a second. Only the time that a site spends unreacted is counted, so a rate can exceed that step's. The rate includes the wait for a molecule, so it can't exceed the collisions, and methods that all reach that limit may still differ on the barrier. Tunnelling, other conformers and a weakly bound molecule's free gliding are left out, so the spread isn't the whole error. These are single steps on an ideal face, and not rates of growth."}, "known_errors": ["This method's transition states missed our check against measurements: r²SCAN+rVV10 put 18 of 19, mostly of small molecules on silicon and metals, lower against the gas than experiments do, and was off by 0.38 eV on average (76% of their mean size, or 3.7 decades in a rate at 250 °C), and rev-vdW-DF2 by 0.30 eV (59%). A second check judged r²SCAN+rVV10's mean errors by pass marks that we fixed beforehand. Its measurements are mostly of small molecules, and its desorptions mostly of weakly bound ones, near 200 K. The 55 free-energy barriers to desorption from metals were 22% off, mostly too high, which passes, but is no better than guessing one value for all (rev-vdW-DF2 was 30% off, mostly too low, and misses). Without Au and Ag r²SCAN+rVV10's error is 32%, which would miss. The 31 on bare oxides and graphite were 18% off, which passes (rev-vdW-DF2 was 29% off, and misses). The 20 prefactors of desorption were 1.5 decades off, mostly too high, which only just passes, but is no better than guessing one value for all. The 16 free-energy barriers to a first reaction on metals were 26% off, mostly too low, which misses (rev-vdW-DF2 was 26% off, mostly too low, and misses). The 14 free-energy barriers to a layer's decomposition on metals were 51% off, mostly too high, which misses, and is no better than guessing one value for all (rev-vdW-DF2 was 50% off, and misses). The worst was four times too high, in a perfect layer that left its fragments no free site, and 3 more layers gave no value. The 10 chances that a precursor reacts at a collision were 4.2 decades off, too high in 8, which misses, and is no better than guessing one value for all (rev-vdW-DF2 was 4.0 decades off, too high in 8, and misses). About half of those references are our estimates from the dose that saturates a face, whereas the calculation is for its best site. The 12 chances that H₂ or CH₄ reacts at a collision with a metal were 1.6 decades off, too high in 12, which passes (rev-vdW-DF2 was 1.0 decades off, too high in 10, and passes). The 43 full layers' densities were 27% off, which misses. On metals the outcome was right for 42 of 43 molecules that react on heating, and 18 of 27 that leave whole, which misses. Another 5 of its slowest cases hadn't ended. No rate was checked for a precursor of Mo, Ru or Hf, on a native oxide, or for any precursor on a layer.", "The layer is one packing in a small periodic cell, on an ideal slab, and a missing molecule repeats in every cell. A real layer has a range of gaps, and boundaries and dirt, and can spread aside to make room. A co-reactant can also change it, as by hydrolysing a silane's remaining ligands. So these numbers don't say whether a real film grows. No barrier in a layer has been checked against a measurement.", "Forty cases on layers were searched again, from another seed and with twice the effort. In r²SCAN+rVV10, 76 bound states moved by 0.06 eV on average (5% of the binding), and three were lower by 0.2 to 0.9 eV. 126 reactions' tops moved by 0.15 eV (13% of their mean distance from the gas's level): 12 were lower by 0.2 to 1.3 eV, and 14 higher by 0.2 to 1.0. So the fastest rate at 250 °C moved over a hundredfold on 17 of 75 faces. Both searches share their potentials and their rules for sites, and can miss the same path.", "Outside the rates, energies are electronic ones, extrapolated to no smearing, with no zero-point, thermal or entropy terms and no spin–orbit coupling. They hold for this slab and coverage, and the slab's size wasn't varied for this case.", "These are calculated steps on ideal slabs, and no forecast of whether or where a film grows, even where the methods agree. A rule that we built on such steps called 22 of 50 published cases of selective deposition rightly (44%), where always saying “no selectivity” gets 25.", "The TiSi₂(001) slab isn't in its lowest form. The values here count from the slab as it was prepared, unless they say otherwise. We didn't test whether a state has taken a lower form."], "on_the_full_layer": {"the_layer_alone": {"room_above_the_roomiest_site_Å": 2.4, "work_function_eV": 3.47, "dipole_e_Å": 0.34}, "binding": {"value": {"quantity": "adsorption energy of the whole precursor, which is negative where it binds", "eV": {"r²SCAN+rVV10": -0.73, "optB88-vdW": -0.95, "rev-vdW-DF2": -0.62}, "agreement": "The slab's 3 methods with dispersion agree on the sign, and span 0.33 eV, or 45% of r²SCAN+rVV10's value."}, "held_by": "no bond or hydrogen bond, going by distances", "shortest_distances_Å": {"its O to an inhibitor's H": 2.4}, "height_of_its_Ru_above_the_undisturbed_layer's_highest_heavy_atom_Å": -0.4, "bader_charge_of_the_bound_molecule_e": -0.01}, "reactions": [{"sort": "scission of its Ru–tmm bond", "equation": "Ru(tmm)(CO)₃ → Ru(CO)₃* + tmm*", "outcome": "Its products didn't keep their bonds as DFT relaxed them."}, {"sort": "scission of its Ru–CO bond", "equation": "Ru(tmm)(CO)₃ → Ru(tmm)(CO)₂* + CO*", "outcome": "Its products didn't keep their bonds as DFT relaxed them."}, {"sort": "an attack at a lone pair of the inhibitor's O", "equation": "[C₄H₉O₃P]* + Ru(tmm)(CO)₃ → [C₄H₉O₃P]Ru(tmm)(CO)₂* + CO"}], "rates": {"celsius": [150, 250, 350], "gas_pressure_Pa": 10, "log10_collisions_with_a_site_per_second": [4.2, 4.2, 4.1], "the_whole_molecule": {"vibrations": "estimated", "entropy_of_adsorption_J_per_mol_K_at_250_C_and_1_bar": -184, "desorption": {"log10_prefactor_per_second_at_250_C": 17.6, "arrhenius_activation_energy_eV_at_250_C": {"r²SCAN+rVV10": 0.61, "rev-vdW-DF2": 0.51, "optB88-vdW": 0.83}, "log10_rate_constant_per_second": {"r²SCAN+rVV10": [10.2, 11.6, 12.6], "rev-vdW-DF2": [11.5, 12.7, "at once"], "optB88-vdW": [7.6, 9.5, 10.8], "spread": [3.9, 3.2, null]}}, "log10_share_of_sites_taken_if_it_did_not_react": {"r²SCAN+rVV10": [-6.0, -7.5, -8.4], "rev-vdW-DF2": [-7.3, -8.5, -9.3], "optB88-vdW": [-3.4, -5.4, -6.7], "spread": [3.9, 3.1, 2.6]}}, "reactions": [{"equation": "[C₄H₉O₃P]* + Ru(tmm)(CO)₃ → [C₄H₉O₃P]Ru(tmm)(CO)₂* + CO, where the inhibitor's group is in square brackets", "vibrations": "estimated", "over_its_transition_state_from_the_bound_molecule": {"log10_prefactor_per_second_at_250_C": 12.0, "arrhenius_activation_energy_eV_at_250_C": {"r²SCAN+rVV10": 2.16, "rev-vdW-DF2": 2.13, "optB88-vdW": 2.03}, "log10_rate_constant_per_second": {"r²SCAN+rVV10": [-13.8, -8.8, -5.5], "rev-vdW-DF2": [-13.4, -8.6, -5.3], "optB88-vdW": [-12.2, -7.6, -4.5], "spread": [1.6, 1.2, 1.0]}}, "log10_reverse_rate_constant_per_second": {"r²SCAN+rVV10": [10.5, 11.0, 11.4], "rev-vdW-DF2": [11.4, 11.8, 12.0], "optB88-vdW": [11.5, 11.8, 12.0], "spread": [1.0, 0.8, 0.6]}, "log10_chance_that_a_colliding_molecule_reacts_before_it_leaves": {"r²SCAN+rVV10": [-24.0, -20.5, -18.1], "rev-vdW-DF2": [-24.9, -21.3, -18.7], "optB88-vdW": [-19.8, -17.1, -15.3], "spread": [5.1, 4.2, 3.4]}, "log10_rate_per_site_per_second": {"r²SCAN+rVV10": [-19.8, -16.3, -13.9], "rev-vdW-DF2": [-20.7, -17.1, -14.6], "optB88-vdW": [-15.6, -13.0, -11.1], "spread": [5.1, 4.1, 3.5]}}]}}, "on_the_layer_with_one_molecule_missing": {"the_layer_alone": {"room_above_the_roomiest_site_Å": 2.8, "work_function_eV": 3.87, "dipole_e_Å": 0.0}, "binding": {"value": {"quantity": "adsorption energy of the whole precursor, which is negative where it binds", "eV": {"r²SCAN+rVV10": -0.8, "optB88-vdW": -1.01, "rev-vdW-DF2": -0.65}, "agreement": "The slab's 3 methods with dispersion agree on the sign, and span 0.36 eV, or 45% of r²SCAN+rVV10's value."}, "held_by": "no bond or hydrogen bond, going by distances", "shortest_distances_Å": {"its O to an inhibitor's H": 2.4}, "height_of_its_Ru_above_the_undisturbed_layer's_highest_heavy_atom_Å": -1.8, "bader_charge_of_the_bound_molecule_e": -0.01}, "reactions": [{"sort": "scission of its Ru–tmm bond", "equation": "Ru(tmm)(CO)₃ → Ru(CO)₃* + tmm*", "outcome": "Its products didn't keep their bonds as DFT relaxed them."}, {"sort": "scission of its Ru–CO bond", "equation": "Ru(tmm)(CO)₃ → Ru(tmm)(CO)₂* + CO*"}, {"sort": "an attack at a lone pair of the inhibitor's O", "equation": "[C₄H₁₀O₃P]* + Ru(tmm)(CO)₃ → [C₄H₁₀O₃P]Ru(tmm)(CO)₂* + CO", "outcome": "DFT converged a saddle. On the way in between the inhibitors, the potential found no hump that lay above both its own top of the reaction and a level 1.1 eV under the gas.", "doubts": ["Some of these results are doubtful; see the notes after them."], "values": [{"quantity": "energy of the saddle, from the layer and the gas apart", "eV": {"r²SCAN+rVV10": 1.05, "optB88-vdW": 0.75, "rev-vdW-DF2": 1.18}, "agreement": "The slab's 3 methods with dispersion agree on the sign, and span 0.43 eV, or 41% of r²SCAN+rVV10's value."}, {"quantity": "barrier, from the bound precursor to the saddle", "eV": {"r²SCAN+rVV10": 1.85, "optB88-vdW": 1.76, "rev-vdW-DF2": 1.83}, "agreement": "The slab's 3 methods with dispersion span 0.09 eV, or 5% of r²SCAN+rVV10's value."}, {"quantity": "reaction energy with all the products on the surface, from the layer and the gas apart", "eV": {"r²SCAN+rVV10": 0.59, "optB88-vdW": 0.31, "rev-vdW-DF2": 0.75}, "agreement": "The slab's 3 methods with dispersion agree on the sign, and span 0.44 eV, or 75% of r²SCAN+rVV10's value."}, {"quantity": "reaction energy with its last product in the gas, from the layer and the gas apart", "eV": {"r²SCAN+rVV10": 0.76, "optB88-vdW": 0.55, "rev-vdW-DF2": 0.91}, "agreement": "The slab's 3 methods with dispersion agree on the sign, and span 0.36 eV, or 47% of r²SCAN+rVV10's value."}], "states": [{"state": "the reaction's top", "energy_eV": 1.05, "lengths_Å": {"Ru192–O160": 2.72, "Ru192–C203": 2.84}, "height_of_its_Ru_above_the_undisturbed_layer's_highest_heavy_atom_Å": -2.4, "bonded_neighbours_Å": {"O160": "H152 1.02, P158 1.57", "Ru192": "C207 1.88, C205 1.88, C194 2.07, C196 2.13, C193 2.26, C195 2.29", "C203": "O204 1.13"}, "bader_charges_e": {"O160": -1.48, "Ru192": 0.89, "C203": 1.16}, "work_function_eV": 4.0, "dipole_e_Å": -0.11}, {"state": "the products on the surface", "energy_eV": 0.59, "lengths_Å": {"Ru192–O160": 2.3, "Ru192–C203": 4.61}, "height_of_its_Ru_above_the_undisturbed_layer's_highest_heavy_atom_Å": -2.9, "bonded_neighbours_Å": {"O160": "H152 1.05, P158 1.58, Ru192 2.30", "Ru192": "C205 1.88, C207 1.88, C194 2.07, C196 2.15, C193 2.26, C195 2.26, O160 2.30", "C203": "O204 1.13"}, "bader_charges_e": {"O160": -1.47, "Ru192": 0.92, "C203": 1.21}, "work_function_eV": 4.07, "dipole_e_Å": -0.17}, {"state": "the surface without what leaves", "energy_eV": 0.76, "lengths_Å": {"Ru192–O160": 2.3}, "height_of_its_Ru_above_the_undisturbed_layer's_highest_heavy_atom_Å": -2.9, "bonded_neighbours_Å": {"O160": "H152 1.05, P158 1.58, Ru192 2.30", "Ru192": "C205 1.88, C207 1.88, C194 2.07, C196 2.15, C193 2.25, C195 2.26, O160 2.30"}, "bader_charges_e": {"O160": -1.47, "Ru192": 0.91}, "work_function_eV": 4.06, "dipole_e_Å": -0.16}], "positions_Å": {"the reaction's top": "H152 3.83 13.34 16.31; P158 2.28 11.86 15.87; O160 3.63 12.36 16.52; Ru192 5.29 12.21 18.67; C193 4.30 10.19 18.95; C194 4.69 10.87 20.14; C195 3.95 12.02 20.53; C196 6.12 11.05 20.26; H197 4.90 9.36 18.61; H198 3.26 10.21 18.65; H199 4.29 12.61 21.37; H200 2.90 12.08 20.29; H201 6.50 11.65 21.08; H202 6.77 10.25 19.93; C203 3.48 14.40 18.81; O204 3.52 15.38 19.37; C205 6.48 11.66 17.32; O206 7.25 11.23 16.58; C207 6.24 13.79 19.02; O208 6.90 14.69 19.31"}, "notes_on_the_results": {"doubts": ["Its saddle wasn't followed down to the reactants and the products."]}}], "rates": {"celsius": [150, 250, 350], "gas_pressure_Pa": 10, "log10_collisions_with_a_site_per_second": [4.2, 4.2, 4.1], "the_whole_molecule": {"vibrations": "estimated", "entropy_of_adsorption_J_per_mol_K_at_250_C_and_1_bar": -184, "desorption": {"log10_prefactor_per_second_at_250_C": 17.6, "arrhenius_activation_energy_eV_at_250_C": {"r²SCAN+rVV10": 0.57, "optB88-vdW": 0.79}, "log10_rate_constant_per_second": {"r²SCAN+rVV10": [10.7, 12.0, 12.9], "rev-vdW-DF2": [12.4, "at once", "at once"], "optB88-vdW": [8.1, 9.9, 11.1], "spread": [4.3, null, null]}}, "log10_share_of_sites_taken_if_it_did_not_react": {"r²SCAN+rVV10": [-6.5, -7.9, -8.8], "rev-vdW-DF2": [-8.2, -9.3, -10.0], "optB88-vdW": [-3.9, -5.8, -7.0], "spread": [4.3, 3.5, 3.0]}}, "reactions": [{"equation": "Ru(tmm)(CO)₃ → Ru(tmm)(CO)₂* + CO*"}, {"equation": "[C₄H₁₀O₃P]* + Ru(tmm)(CO)₃ → [C₄H₁₀O₃P]Ru(tmm)(CO)₂* + CO, where the inhibitor's group is in square brackets", "vibrations": "estimated", "over_its_transition_state_from_the_bound_molecule": {"log10_prefactor_per_second_at_250_C": 12.7, "arrhenius_activation_energy_eV_at_250_C": {"r²SCAN+rVV10": 1.69, "rev-vdW-DF2": 1.67, "optB88-vdW": 1.61}, "log10_rate_constant_per_second": {"r²SCAN+rVV10": [-7.4, -3.6, -1.0], "rev-vdW-DF2": [-7.2, -3.4, -0.8], "optB88-vdW": [-6.4, -2.8, -0.3], "spread": [1.0, 0.8, 0.7]}}, "log10_reverse_rate_constant_per_second": {"r²SCAN+rVV10": [7.0, 8.0, 8.7], "rev-vdW-DF2": [7.4, 8.3, 9.0], "optB88-vdW": [7.2, 8.2, 8.9], "spread": [0.4, 0.3, 0.3]}, "desorption_of_its_by_product": {"log10_rate_constant_per_second": {"r²SCAN+rVV10": ["at once", "at once", "at once"], "rev-vdW-DF2": ["at once", "at once", "at once"], "optB88-vdW": [12.8, "at once", "at once"]}}, "log10_chance_that_a_colliding_molecule_reacts_before_it_leaves": {"r²SCAN+rVV10": [-18.1, -15.6, -13.9], "rev-vdW-DF2": [-19.7, -16.9, -14.9], "optB88-vdW": [-14.6, -12.7, -11.4], "spread": [5.1, 4.2, 3.5]}, "log10_rate_per_site_per_second_if_it_were_the_only_reaction": {"r²SCAN+rVV10": [-13.9, -11.5, -9.7], "rev-vdW-DF2": [-15.5, -12.7, -10.8], "optB88-vdW": [-10.3, -8.6, -7.3], "spread": [5.2, 4.1, 3.5]}}]}}, "notes_on_the_results": {"doubts": ["This four-layer slab takes a slight (2×1) distortion, which is calculated and not a measured one."]}, "run_times": ["annealing of the layer with the learned potential PET-MAD and D3(BJ), 2 runs (191 to 210 atoms): 901 to 1,536 s each on 16 vCPUs (AMD EPYC).", "search for the precursor's poses on the layer with the learned potential PET-MAD and D3(BJ), 2 runs (208 to 227 atoms): 835 to 929 s each on 16 vCPUs (AMD EPYC).", "search for the precursor's reaction in the layer with the learned potential PET-MAD and D3(BJ), 6 runs (208 to 227 atoms): 3,282 to 5,025 s each on 16 vCPUs (AMD EPYC, Intel Xeon).", "r²SCAN+rVV10 relaxation of a molecule in the DFT code, with the learned potential PET-MAD choosing the steps, 2 runs (2 to 17 atoms): 14 to 42 s each on 8 vCPUs (AMD EPYC).", "r²SCAN+rVV10 single point of a molecule in the DFT code, with a search for lower electronic states, 2 runs (2 to 17 atoms): 18 to 45 s each on 8 vCPUs (AMD EPYC).", "r²SCAN+rVV10 relaxation, with the learned potential PET-MAD choosing the steps, 17 runs (191 to 227 atoms): 61 to 3,091 s each on 16 vCPUs (AMD EPYC, Intel Xeon).", "anneals by molecular dynamics, and relaxations with a learned potential, and not DFT, 6 runs (208 to 227 atoms): 166 to 199 s each on one shared H100.", "r²SCAN+rVV10 single point, with a search for lower electronic states, 12 runs (191 to 227 atoms): 862 to 2,318 s each on 16 vCPUs (AMD EPYC, Intel Xeon).", "r²SCAN+rVV10 search for a saddle in the DFT code, with the learned potential PET-MAD choosing the steps, 5 runs (208 to 227 atoms): 484 to 1,379 s each on 16 vCPUs (AMD EPYC, Intel Xeon).", "rev-vdW-DF2 single point, with a search for lower electronic states, 11 runs (191 to 227 atoms): 367 to 1,398 s each on 16 vCPUs (AMD EPYC, Intel Xeon).", "optB88-vdW single point, with a search for lower electronic states, 11 runs (191 to 227 atoms): 398 to 2,078 s each on 16 vCPUs (AMD EPYC, Intel Xeon).", "rev-vdW-DF2 single point of a molecule in the DFT code, with a search for lower electronic states, 2 runs (2 to 17 atoms): 12 to 36 s each on 8 vCPUs (AMD EPYC).", "optB88-vdW single point of a molecule in the DFT code, with a search for lower electronic states, 2 runs (2 to 17 atoms): 10 to 38 s each on 8 vCPUs (AMD EPYC).", "rev-vdW-DF2 single point, with a search for lower electronic states (208 atoms): 232 s on 32 vCPUs (AMD EPYC).", "optB88-vdW single point, with a search for lower electronic states (208 atoms): 222 s on 32 vCPUs (AMD EPYC)."]}